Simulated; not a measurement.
{"material": "NiAl(110) on Al-ended V₂AlC(0001) (211 MAX structure)", "family": "metal films on conducting carbides and nitrides", "design": {"metal": "NiAl(110)", "substrate": "V2AlC(0001):Al"}, "interface": "NiAl(110) on Al-ended V₂AlC(0001) (211 MAX structure)", "metal_structure": "caesium chloride", "model": "A clean film on a clean face, at 0 K. It is strained to a common cell with at least six of its atoms to a layer, and never to a smaller one or a multiple of that, even where the two lattices match, so it usually meets the face at many different sites. The work of adhesion is the work to part them, or twice the metal's surface energy if that is less. The contact angle follows from it by the Young–Dupré equation.", "method": "r²SCAN+rVV10 with PAW at 450 eV, in the DFT code. The learned potential PET-MAD searched for the face's reconstruction and the film's placing, and DFT relaxed the lowest that it found, with the ceramic's lower half held and the film's outer layers rigid. There is no dipole correction. Each material's crystal and surface energy, and an insulator's band edges, were calculated once beforehand, and aren't among this design's timed runs.", "check_against_measurements": {"summary": "The work of adhesion was compared with published wetting, mostly read at second hand (Samsonov 1980, Xiao 1996, Nicholas 1998, Frage 2002, and others). Nearly all is of liquid drops, whose works were divided by 0.78, the median ratio of the liquids' measured tensions to the calculated surface energies. Only six pairs on these crystals were scored, too few for a verdict. Changes between Ag, Cu, Co and Ni on TiN were 0.89 J/m² off, against 1.68 for predicting none. The one change of substrate was 2.7 J/m² off, against a single doubtful angle for Co on ZrN, so the least change is supported only for a change of metal. On TiN and TiC, Ag, Cu, Co and Sn came out 0.5 to 1.2 J/m² too high. Pairs that reacted in the laboratory or were disputed were left out, though some are allowed here, such as Co on TiC. The angle was not scored, and the height is unchecked. Those six are all on the rock salt structure. Two that were found later, Cu on Mo₂C and Ag on Ti₂SnC, were missed by 0.1 and 0.2 J/m². The second was calculated to wet fully, so its value is just twice silver's surface energy. The other structures are unchecked, as are films of Sb, Bi and compounds.", "properties": {"work of adhesion": {"bar": "missed, with an error in a change of 1.30 J/m² where at most 0.45 was allowed, on 4 independent changes where 8 were needed", "least_change_taken_as_resolved": "1.5 J/m²"}}}, "warnings": ["This face's ending names its highest atoms, or an ionic crystal's highest cation, which needn't make up its whole outer plane.", "The film is perfectly ordered, and none of its elements is let gather at a face. Its contact angle is only formal."], "work_of_adhesion_J_per_m2": 3.08, "work_to_part_J_per_m2": 3.08, "work_to_part_before_sides_relax_J_per_m2": 3.51, "work_to_part_by_PET_MAD_J_per_m2": 2.48, "given_back_as_sides_relax_J_per_m2": {"film": 0.39, "ceramic": 0.04}, "contact_angle_degrees": 57, "metal_surface_energy_J_per_m2": 2.0, "ceramic_surface_energy_mean_of_both_faces_J_per_m2": 2.72, "first_layer_above_highest_ceramic_atom_angstrom": 2.16, "first_layer_to_nearest_ceramic_atom": {"Al–Al": {"least_angstrom": 2.59, "mean_angstrom": 2.64, "film_atoms": 6, "film_atoms_near_the_least": 6, "near_means_within_angstrom": 0.35}, "Al–V": {"least_angstrom": 4.42, "mean_angstrom": 4.57, "film_atoms": 6, "film_atoms_near_the_least": 6, "near_means_within_angstrom": 0.35}, "Al–C": {"least_angstrom": 5.58, "mean_angstrom": 5.68, "film_atoms": 6, "film_atoms_near_the_least": 6, "near_means_within_angstrom": 0.35}, "Ni–Al": {"least_angstrom": 2.4, "mean_angstrom": 2.44, "film_atoms": 6, "film_atoms_near_the_least": 6, "near_means_within_angstrom": 0.35}, "Ni–V": {"least_angstrom": 4.12, "mean_angstrom": 4.42, "film_atoms": 6, "film_atoms_near_the_least": 2, "near_means_within_angstrom": 0.35}, "Ni–C": {"least_angstrom": 5.32, "mean_angstrom": 5.53, "film_atoms": 6, "film_atoms_near_the_least": 5, "near_means_within_angstrom": 0.35}}, "in_the_top_angstrom_of_a_cell_of_the_bare_face": "1 Al", "area_angstrom2": 71.8, "film_principal_strains": [0.0288, 0.008], "angle_as_laid_between_film_shortest_in_plane_bond_and_face_shortest_repeat_degrees": 19.1, "k_mesh": [5, 2, 1], "crystals": ["V₂AlC is indexed in P63/mmc, with a = 2.880 Å, c = 13.098 Å, as DFT relaxed it. It started from the Materials Project's entry mp-1025497, which PET-MAD relaxed first.", "NiAl is indexed in Pm-3m, with a = 2.857 Å, as DFT relaxed it. It started from the Crystallography Open Database's entry 9008802, which PET-MAD relaxed first."], "structure_relaxed_by_PET_MAD": {"cell_angstrom": [[4.32, 2.494, 0.0], [-7.2, 12.471, 0.0], [0.0, 0.0, 30.225]], "elements": ["Al", "Al", "Al", "Al", "Al", "Al", "Al", "Al", "Al", "Al", "V", "V", "V", "V", "V", "V", "V", "V", "V", "V", "C", "C", "C", "C", "C", "C", "C", "C", "C", "C", "V", "V", "V", "V", "V", "V", "V", "V", "V", "V", "Al", "Al", "Al", "Al", "Al", "Al", "Al", "Al", "Al", "Al", "V", "V", "V", "V", "V", "V", "V", "V", "V", "V", "C", "C", "C", "C", "C", "C", "C", "C", "C", "C", "V", "V", "V", "V", "V", "V", "V", "V", "V", "V", "Al", "Al", "Al", "Al", "Al", "Al", "Ni", "Ni", "Ni", "Ni", "Ni", "Ni", "Al", "Al", "Al", "Al", "Al", "Al", "Ni", "Ni", "Ni", "Ni", "Ni", "Ni", "Al", "Al", "Al", "Al", "Al", "Al", "Ni", "Ni", "Ni", "Ni", "Ni", "Ni", "Al", "Al", "Al", "Al", "Al", "Al", "Ni", "Ni", "Ni", "Ni", "Ni", "Ni"], "positions_angstrom": [[-1.524, 10.736, 16.379], [-4.273, 10.783, 16.542], [0.01, 8.314, 16.471], [-2.942, 8.411, 16.398], [1.481, 5.801, 16.459], [-1.446, 5.84, 16.443], [2.818, 3.331, 16.522], [0.013, 3.302, 16.401], [-2.785, 13.414, 16.378], [1.558, 0.714, 16.37], [-4.343, 9.151, 14.291], [-2.901, 11.644, 14.29], [-2.883, 6.662, 14.308], [-1.445, 9.135, 14.274], [-1.438, 4.157, 14.303], [0.014, 6.648, 14.323], [0.006, 1.643, 14.307], [1.442, 4.155, 14.282], [-5.742, 11.632, 14.241], [2.888, 1.679, 14.294], [-1.452, 12.462, 13.139], [-4.319, 12.482, 13.137], [-0.004, 9.976, 13.16], [-2.889, 9.974, 13.157], [1.44, 7.485, 13.175], [-1.438, 7.473, 13.168], [2.886, 4.988, 13.17], [-0.0, 4.99, 13.17], [4.323, 2.495, 13.146], [1.436, 2.493, 13.162], [-1.445, 10.8, 12.026], [-4.317, 10.799, 12.016], [0.003, 8.304, 12.037], [-2.884, 8.305, 12.032], [1.439, 5.821, 12.038], [-1.439, 5.817, 12.042], [2.88, 3.33, 12.028], [-0.004, 3.324, 12.037], [-2.885, 13.301, 12.018], [1.438, 0.84, 12.023], [-4.32, 9.145, 9.853], [-2.88, 11.639, 9.853], [-2.88, 6.651, 9.853], [-1.44, 9.145, 9.853], [-1.44, 4.157, 9.853], [0.0, 6.651, 9.853], [0.0, 1.663, 9.853], [1.44, 4.157, 9.853], [-5.76, 11.639, 9.853], [2.88, 1.663, 9.853], [-1.442, 10.809, 7.694], [-4.322, 10.81, 7.694], [-0.002, 8.315, 7.694], [-2.882, 8.315, 7.694], [1.438, 5.821, 7.694], [-1.442, 5.821, 7.694], [2.878, 3.327, 7.694], [-0.002, 3.327, 7.694], [-2.882, 13.304, 7.694], [1.438, 0.833, 7.694], [-1.442, 12.473, 6.545], [-4.322, 12.473, 6.545], [-0.002, 9.979, 6.545], [-2.882, 9.979, 6.545], [1.438, 7.484, 6.545], [-1.442, 7.484, 6.545], [2.878, 4.99, 6.545], [-0.002, 4.99, 6.545], [4.318, 2.496, 6.545], [1.438, 2.496, 6.545], [-4.322, 9.148, 5.5], [-2.882, 11.642, 5.5], [-2.882, 6.653, 5.5], [-1.442, 9.148, 5.5], [-1.442, 4.159, 5.5], [-0.002, 6.653, 5.5], [-0.002, 1.665, 5.5], [1.438, 4.159, 5.5], [-5.762, 11.642, 5.5], [2.878, 1.665, 5.5], [-0.611, 11.451, 18.726], [2.019, 10.044, 18.778], [0.945, 15.025, 18.749], [-4.139, 17.632, 18.745], [-1.654, 16.47, 18.812], [-2.66, 21.399, 18.729], [1.635, 12.518, 18.502], [-0.185, 8.901, 18.807], [-1.362, 14.029, 18.412], [-1.939, 18.96, 18.523], [-3.788, 15.108, 18.769], [-4.772, 20.051, 18.714], [0.169, 13.243, 20.672], [2.794, 12.012, 20.715], [-2.442, 14.478, 20.702], [-3.378, 19.485, 20.684], [-0.78, 18.257, 20.714], [-6.049, 20.724, 20.73], [0.64, 10.764, 20.696], [-3.886, 21.976, 20.758], [-1.991, 11.991, 20.698], [-2.941, 16.978, 20.777], [-0.289, 15.737, 20.716], [-5.55, 18.247, 20.663], [-0.654, 11.378, 22.705], [1.986, 10.132, 22.705], [1.026, 15.12, 22.705], [-4.254, 17.614, 22.705], [-1.614, 16.367, 22.705], [-2.574, 21.355, 22.705], [1.506, 12.626, 22.705], [-0.174, 8.884, 22.705], [-1.134, 13.873, 22.705], [-2.094, 18.861, 22.705], [-3.774, 15.12, 22.705], [-4.734, 20.108, 22.705], [0.186, 13.249, 24.726], [2.826, 12.002, 24.726], [-2.454, 14.496, 24.726], [-3.414, 19.484, 24.726], [-0.774, 18.237, 24.726], [-6.054, 20.732, 24.726], [0.666, 10.755, 24.726], [-3.894, 21.979, 24.726], [-1.974, 12.002, 24.726], [-2.934, 16.99, 24.726], [-0.294, 15.743, 24.726], [-5.574, 18.237, 24.726]]}, "structure_relaxed_by_DFT": {"cell_angstrom": [[4.32, 2.494, 0.0], [-7.2, 12.471, 0.0], [0.0, 0.0, 30.225]], "elements": ["Al", "Al", "Al", "Al", "Al", "Al", "Al", "Al", "Al", "Al", "V", "V", "V", "V", "V", "V", "V", "V", "V", "V", "C", "C", "C", "C", "C", "C", "C", "C", "C", "C", "V", "V", "V", "V", "V", "V", "V", "V", "V", "V", "Al", "Al", "Al", "Al", "Al", "Al", "Al", "Al", "Al", "Al", "V", "V", "V", "V", "V", "V", "V", "V", "V", "V", "C", "C", "C", "C", "C", "C", "C", "C", "C", "C", "V", "V", "V", "V", "V", "V", "V", "V", "V", "V", "Al", "Al", "Al", "Al", "Al", "Al", "Ni", "Ni", "Ni", "Ni", "Ni", "Ni", "Al", "Al", "Al", "Al", "Al", "Al", "Ni", "Ni", "Ni", "Ni", "Ni", "Ni", "Al", "Al", "Al", "Al", "Al", "Al", "Ni", "Ni", "Ni", "Ni", "Ni", "Ni", "Al", "Al", "Al", "Al", "Al", "Al", "Ni", "Ni", "Ni", "Ni", "Ni", "Ni"], "positions_angstrom": [[-1.522, 10.727, 16.331], [-4.269, 10.794, 16.472], [0.01, 8.321, 16.421], [-2.935, 8.409, 16.346], [1.508, 5.82, 16.43], [-1.444, 5.85, 16.386], [2.824, 3.33, 16.476], [0.026, 3.303, 16.352], [-2.804, 13.399, 16.328], [1.526, 0.725, 16.319], [-4.349, 9.154, 14.248], [-2.899, 11.652, 14.243], [-2.884, 6.666, 14.266], [-1.443, 9.14, 14.235], [-1.438, 4.162, 14.264], [0.011, 6.652, 14.275], [0.005, 1.651, 14.266], [1.439, 4.164, 14.251], [-5.744, 11.628, 14.212], [2.885, 1.68, 14.254], [-1.452, 12.466, 13.108], [-4.32, 12.484, 13.113], [-0.004, 9.98, 13.131], [-2.89, 9.977, 13.13], [1.441, 7.49, 13.146], [-1.436, 7.478, 13.138], [2.885, 4.991, 13.143], [0.0, 4.994, 13.14], [4.324, 2.497, 13.124], [1.436, 2.498, 13.138], [-1.445, 10.805, 11.994], [-4.32, 10.806, 11.988], [0.002, 8.311, 12.007], [-2.884, 8.311, 12.001], [1.44, 5.825, 12.009], [-1.439, 5.821, 12.012], [2.877, 3.331, 12.004], [-0.002, 3.33, 12.009], [-2.885, 13.309, 11.99], [1.438, 0.842, 11.997], [-4.32, 9.145, 9.853], [-2.88, 11.639, 9.853], [-2.88, 6.651, 9.853], [-1.44, 9.145, 9.853], [-1.44, 4.157, 9.853], [0.0, 6.651, 9.853], [0.0, 1.663, 9.853], [1.44, 4.157, 9.853], [-5.76, 11.639, 9.853], [2.88, 1.663, 9.853], [-1.442, 10.809, 7.694], [-4.322, 10.81, 7.694], [-0.002, 8.315, 7.694], [-2.882, 8.315, 7.694], [1.438, 5.821, 7.694], [-1.442, 5.821, 7.694], [2.878, 3.327, 7.694], [-0.002, 3.327, 7.694], [-2.882, 13.304, 7.694], [1.438, 0.833, 7.694], [-1.442, 12.473, 6.545], [-4.322, 12.473, 6.545], [-0.002, 9.979, 6.545], [-2.882, 9.979, 6.545], [1.438, 7.484, 6.545], [-1.442, 7.484, 6.545], [2.878, 4.99, 6.545], [-0.002, 4.99, 6.545], [4.318, 2.496, 6.545], [1.438, 2.496, 6.545], [-4.322, 9.148, 5.5], [-2.882, 11.642, 5.5], [-2.882, 6.653, 5.5], [-1.442, 9.148, 5.5], [-1.442, 4.159, 5.5], [-0.002, 6.653, 5.5], [-0.002, 1.665, 5.5], [1.438, 4.159, 5.5], [-5.762, 11.642, 5.5], [2.878, 1.665, 5.5], [-0.63, 11.447, 18.69], [1.997, 10.03, 18.73], [0.95, 15.025, 18.716], [-4.082, 17.636, 18.715], [-1.618, 16.467, 18.773], [-2.694, 21.376, 18.682], [1.612, 12.511, 18.446], [-0.205, 8.899, 18.744], [-1.366, 14.023, 18.326], [-1.862, 18.969, 18.42], [-3.756, 15.106, 18.717], [-4.828, 20.025, 18.616], [0.17, 13.236, 20.599], [2.783, 12.008, 20.652], [-2.42, 14.471, 20.634], [-3.378, 19.482, 20.605], [-0.778, 18.261, 20.641], [-6.053, 20.712, 20.658], [0.634, 10.745, 20.645], [-3.9, 21.981, 20.706], [-1.993, 11.985, 20.666], [-2.928, 16.955, 20.736], [-0.271, 15.751, 20.676], [-5.548, 18.245, 20.598], [-0.652, 11.377, 22.638], [1.988, 10.13, 22.638], [1.028, 15.118, 22.638], [-4.252, 17.612, 22.638], [-1.612, 16.365, 22.638], [-2.572, 21.353, 22.638], [1.508, 12.624, 22.638], [-0.172, 8.883, 22.638], [-1.132, 13.871, 22.638], [-2.092, 18.859, 22.638], [-3.772, 15.118, 22.638], [-4.732, 20.106, 22.638], [0.188, 13.247, 24.658], [2.828, 12.0, 24.658], [-2.452, 14.494, 24.658], [-3.412, 19.483, 24.658], [-0.772, 18.236, 24.658], [-6.052, 20.73, 24.658], [0.668, 10.753, 24.658], [-3.892, 21.977, 24.658], [-1.972, 12.0, 24.658], [-2.932, 16.988, 24.658], [-0.292, 15.741, 24.658], [-5.572, 18.236, 24.658]]}, "run_times": ["search of a film's placings with PET-MAD (128 atoms): 73 s on 16 vCPUs (AMD EPYC).", "r²SCAN+rVV10 relaxation of a slab, 5 runs (48 to 128 atoms): 70 to 237 s each on 16 vCPUs (AMD EPYC, Intel Xeon)."]}